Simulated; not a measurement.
{"formula": "La2NSeF", "space_group": "C2/m", "property": "Seebeck coefficient against doping and temperature", "of": {"carriers": "electrons"}, "method": {"name": "Boltzmann equation at a constant relaxation time, on r²SCAN's bands with spin–orbit coupling", "program": "The DFT code and BoltzTraP2 26.3.1", "known_error": "In our only tests with gaps over 1 eV in r²SCAN, on three oxides and TiCoSb, whose gaps reach 2.2 eV, it fell short of all 14 measured coefficients, typically by a third. Our checks add no k-points between the lines that a note describes, so a value can occasionally be off by several times what they show, above all where many bands cross near an edge, as in a supercell."}, "notes": ["Each mass is that of one parabolic band with as many electrons and the same conductivity or Seebeck coefficient.", "The values without an axis are for grains of all orientations side by side. In so low a symmetry the axes are the conductivity's principal ones, which are found anew at each doping and temperature.", "While one sign of carrier conducts, the coefficient depends on how the relaxation time changes with energy, and not on its length. The second set of values has scattering in proportion to the density of states, which in doped crystals missed measurements by more, nearly always falling short, and sometimes had the wrong sign.", "The highest power factor is sought among the dopings of 10¹⁷ to 10²¹ per cm³ that give the coefficient the carriers' own sign, and leave the Fermi level within 0.5 eV of the gap.", "Doping only moves the Fermi level in the static crystal's bands, which is crude at 10²¹ per cm³. Phonon drag and polarons are left out, and whether the crystal can be so doped or so heated isn't calculated.", "The remaining notes are on the crystal's structure and ground state.", "The gap in r²SCAN is typically 20 to 30% too narrow, by our tests."], "values": {"net_doping_per_cm3": [1e+18, 1e+19, 1e+20, 1e+21], "seebeck_coefficient_microvolt_per_K": {"300 K": [-560, -363, -182, null], "600 K": [-668, -470, -277, -112], "900 K": [-722, -524, -328, -143]}, "seebeck_coefficient_with_scattering_by_density_of_states_microvolt_per_K": {"300 K": [-485, -290, -114, null], "600 K": [-589, -391, -200, null], "900 K": [-652, -454, -259, -89]}, "seebeck_coefficient_by_axis_microvolt_per_K": {"best conducting": {"300 K": [-554, -358, -188, -55], "600 K": [-665, -467, -273, -100], "900 K": [-713, -514, -317, -129]}, "second": {"300 K": [-566, -369, -175, null], "600 K": [-653, -455, -261, null], "900 K": [null, null, null, null]}, "third": {"300 K": [null, null, null, null], "600 K": [null, null, null, null], "900 K": [null, null, null, null]}}, "conductivity_over_relaxation_time_1e18_per_ohm_m_s": {"300 K": [0.019, 0.19, 1.8, null], "600 K": [0.014, 0.14, 1.3, null], "900 K": [null, null, null, null]}, "conductivity_over_relaxation_time_by_axis_1e18_per_ohm_m_s": {"best conducting": {"300 K": [0.027, 0.27, 2.5, 17], "600 K": [0.02, 0.2, 1.9, 14], "900 K": [0.014, 0.14, 1.4, 11]}, "second": {"300 K": [0.027, 0.27, 2.4, null], "600 K": [0.018, 0.18, 1.7, null], "900 K": [null, null, null, null]}, "third": {"300 K": [null, null, null, null], "600 K": [null, null, null, null], "900 K": [null, null, null, null]}}, "fermi_level_above_the_conduction_band_bottom_eV": {"300 K": [-0.1, -0.04, 0.03, 0.15], "600 K": [-0.27, -0.15, -0.03, 0.13], "900 K": [-0.48, -0.3, -0.12, 0.1]}, "conductivity_mass_in_electron_masses": {"300 K": [1.4, 1.5, 1.6, null], "600 K": [2.0, 2.0, 2.1, null], "900 K": [null, null, null, null]}, "seebeck_mass_in_electron_masses": {"300 K": [1.7, 1.7, 1.8, null], "600 K": [1.9, 1.9, 2.0, 2.1], "900 K": [2.0, 2.0, 2.0, 1.9]}, "highest_power_factor_over_relaxation_time_1e10_W_per_m_K2_s": {"300 K": null, "600 K": null, "900 K": null}, "doping_at_that_power_factor_per_cm3": {"300 K": null, "600 K": null, "900 K": null}, "seebeck_coefficient_at_that_power_factor_microvolt_per_K": {"300 K": null, "600 K": null, "900 K": null}, "gap_of_these_bands_eV": 2.37}, "structure": {"cell": {"a": 13.559, "b": 4.073, "c": 9.865, "beta": 125.72}, "sites": [["La", "4i", 0.0628, 0, 0.3286], ["La", "4i", 0.3414, 0, 0.9184], ["N", "4i", 0.4609, 0, 0.8178], ["Se", "4i", 0.3163, 0, 0.3645], ["F", "4i", 0.1541, 0, 0.9294]], "relaxed_in": "r²SCAN", "starting_structure": "a calculated one from the Alexandria database"}, "ground_state": {"method": "r²SCAN", "program": "dft", "energy_above_hull_meV_per_atom": 16, "magnetic_order": "none"}, "notes_on_the_results": {"notes": ["The bands have a gap of 2.37 eV, against a gap of 2.38 eV without spin–orbit coupling. r²SCAN puts empty f bands too low and filled ones too high, so these results would be unreliable if the narrow f bands of La lay near a band edge, which this calculation doesn't tell.", "Within 0.3 eV of their bottom, the conduction bands have minima at Γ (one valley).", "The sums count the calculated bands' states within 1.2 eV of the band edges, with BoltzTraP2's limit on the Fermi function's argument (fd._FD_XMAX) set to 60. For the second set, our script finds the mean squared velocity at each energy in bins of 0.005 meV, on up to eight randomly shifted k-meshes.", "BoltzTraP2 interpolated the bands from 2,481 k-points that symmetry leaves distinct, and misses further points near the edges by about 1 meV. The crystal's lattice planes lie up to 8.0 Å apart, so each k-point near a band edge was put on a line of 16 across the zone, at right angles to those planes. As a check, the sums were repeated with lines of half as many, and with a Fourier series that is smoother from one line to the next, each time with other random shifts. That changes the given tables of Seebeck coefficients and conductivities by 5% or less, with a coefficient's size taken as at least 86 μV/K and at most 500. Any that it changes by over 5%, or doesn't give, is null, as is an axis's coefficient wherever its conductivity is. So is any mass or power factor that rests on one, or itself changes by over 10%, or whose best doping isn't settled."]}, "run_times": {"this_property": ["r²SCAN+SOC single point with band energies, 2 runs (10 atoms, 48 k-points): 18 s (bands at 58 k-points) and 34 s (bands at 206 k-points) on 16 vCPUs (AMD EPYC).", "r²SCAN+SOC single point with band energies, 10 runs (10 atoms, 48 k-points): from 56 s to 3.0 min (both of those: bands at 226 k-points) on 16 vCPUs (Intel Xeon), summing to 14 min.", "BoltzTraP2, band interpolation and Boltzmann transport, 3 runs (10 atoms, 11 bands): from 32 s (1,245 irreducible k-points) to 62 s (2,481 irreducible k-points) on 4 vCPUs (AMD EPYC), summing to 2.5 min.", "BoltzTraP2, band interpolation and search for valleys (10 atoms, 11 bands, 224 irreducible k-points): 5 s on 4 vCPUs (AMD EPYC).", "Together these used 4.2 vCPU-hours."]}}